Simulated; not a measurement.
{"formula": "K5Cr2S6", "space_group": "Cc", "property": "electric field gradients and quadrupole couplings", "method": {"name": "r²SCAN+rVV10", "program": "dft", "known_error": "In our tests on 74 crystals, none a known magnet or with a U, 83 quadrupole couplings lay typically 10% from the measured ones, but small ones can be far off, and in four salts with nearly degenerate d orbitals Fe's Mössbauer splittings were mostly 1.6 to 3 times too large."}, "notes": ["The gradients are for atoms at rest. Vzz is the tensor's principal value of largest size. A coupling is the size of eQVzz/h, for the isotope's tabulated quadrupole moment Q (Stone, IAEA, INDC(NDS)-0833, 2021). A site's number counts its element's sites in the structure's order.", "The gradients are those of the magnetic state, whose order, uneven filling of the orbitals or slight distortion can give a site a gradient or an asymmetry that the structure's symmetry forbids. Where it makes a site's atoms differ, the largest is given. An NQR line leaves out the hyperfine field of that order, which would split it.", "The remaining notes are on the crystal's structure and ground state.", "Without a U, the gap in r²SCAN+rVV10 of a compound with moments on an open d shell can be several times too narrow.", "r²SCAN+rVV10 can choose the wrong magnetic order, or give one to a crystal that really has none."], "caution": "Some of these results are doubtful; see the notes after them.", "values": {"sites": {"K1": {"Vzz_1e21_V_per_m2": -2.39, "asymmetry": 0.98, "isotope": "39K", "quadrupole_coupling_size_MHz": 3.49, "highest_NQR_line_MHz": 2.0}, "K2": {"Vzz_1e21_V_per_m2": -1.74, "asymmetry": 0.96, "Vzz_axis": "towards a neighbouring S", "isotope": "39K", "quadrupole_coupling_size_MHz": 2.53, "highest_NQR_line_MHz": 1.45}, "K3": {"Vzz_1e21_V_per_m2": 1.71, "asymmetry": 0.56, "Vzz_axis": "at 73° to its shortest bond (to S)", "isotope": "39K", "quadrupole_coupling_size_MHz": 2.5, "highest_NQR_line_MHz": 1.31}, "K4": {"Vzz_1e21_V_per_m2": -1.48, "asymmetry": 0.81, "Vzz_axis": "towards a neighbouring S", "isotope": "39K", "quadrupole_coupling_size_MHz": 2.15, "highest_NQR_line_MHz": 1.19}, "K5": {"Vzz_1e21_V_per_m2": -2.84, "asymmetry": 0.97, "isotope": "39K", "quadrupole_coupling_size_MHz": 4.15, "highest_NQR_line_MHz": 2.38}, "Cr1": {"Vzz_1e21_V_per_m2": 5.32, "asymmetry": 0.49, "isotope": "53Cr", "quadrupole_coupling_size_MHz": 19.3, "highest_NQR_line_MHz": 10.0}, "Cr2": {"Vzz_1e21_V_per_m2": -2.93, "asymmetry": 0.42, "isotope": "53Cr", "quadrupole_coupling_size_MHz": 10.6, "highest_NQR_line_MHz": 5.46}, "S1": {"Vzz_1e21_V_per_m2": 4.77, "asymmetry": 0.76, "isotope": "33S", "quadrupole_coupling_size_MHz": 8.01, "highest_NQR_line_MHz": 4.37}, "S2": {"Vzz_1e21_V_per_m2": 3.39, "asymmetry": 0.48, "isotope": "33S", "quadrupole_coupling_size_MHz": 5.69, "highest_NQR_line_MHz": 2.95}, "S3": {"Vzz_1e21_V_per_m2": -4.16, "asymmetry": 0.99, "isotope": "33S", "quadrupole_coupling_size_MHz": 6.99, "highest_NQR_line_MHz": 4.03}, "S4": {"Vzz_1e21_V_per_m2": 3.96, "asymmetry": 0.36, "isotope": "33S", "quadrupole_coupling_size_MHz": 6.64, "highest_NQR_line_MHz": 3.39}, "S5": {"Vzz_1e21_V_per_m2": -4.05, "asymmetry": 0.64, "isotope": "33S", "quadrupole_coupling_size_MHz": 6.8, "highest_NQR_line_MHz": 3.63}, "S6": {"Vzz_1e21_V_per_m2": 2.9, "asymmetry": 0.45, "isotope": "33S", "quadrupole_coupling_size_MHz": 4.87, "highest_NQR_line_MHz": 2.52}}}, "structure": {"cell": {"a": 12.16, "b": 7.667, "c": 16.495, "beta": 101.29}, "sites": [["K", "4a", 0, 0.0979, 0], ["K", "4a", 0.1086, 0.2644, 0.7202], ["K", "4a", 0.1571, 0.3671, 0.4701], ["K", "4a", 0.2116, 0.2601, 0.2169], ["K", "4a", 0.3221, 0.0986, 0.9492], ["Cr", "4a", 0.3898, 0.1361, 0.6548], ["Cr", "4a", 0.4355, 0.3653, 0.7951], ["S", "4a", 0.015, 0.4578, 0.0826], ["S", "4a", 0.0981, 0.0368, 0.3481], ["S", "4a", 0.2224, 0.0472, 0.5917], ["S", "4a", 0.308, 0.4601, 0.8592], ["S", "4a", 0.3868, 0.4318, 0.6613], ["S", "4a", 0.4439, 0.0775, 0.7953]], "relaxed_in": "r²SCAN+rVV10", "starting_structure": "a calculated one from the Alexandria database"}, "ground_state": {"method": "r²SCAN+rVV10", "program": "dft", "energy_above_hull_meV_per_atom": 70, "magnetic_order": "antiferromagnetic"}, "notes_on_the_results": {"notes": ["Where the asymmetry is near 1, Vzz's sign and axis say little.", "The remaining notes are on the crystal's structure and ground state.", "The crystal's relaxation began in space group C2/c with 26 atoms in the primitive cell, and didn't keep that symmetry.", "Against the structure on which the magnetic orders were first compared, the lowest one's relaxation shifts atoms by up to 0.10 Å."]}, "run_times": {"this_property": ["r²SCAN+rVV10 single point with electric field gradients (26 atoms, 54 k-points, spin-polarised): 87 s on 16 vCPUs (AMD EPYC)."]}}